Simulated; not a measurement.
{"formula": "Ba2MnNpS6", "space_group": "C2/m", "property": "band gap", "method": {"name": "HSE06, without phonons or spin–orbit coupling", "program": "dft", "known_error": "We have no test on such magnets, and in our tests on four magnetic dioxides of actinides HSE06 missed the measured gap by 0.3 eV on average."}, "notes": ["The least direct gap is taken within one spin.", "HSE06 can hold up moments and open a false gap in a compound that is really a metal, as many with one d electron or a mixed valence are.", "HSE06 with spin–orbit coupling isn't set up here for magnets.", "Spin–orbit coupling, which is left out, splits a partly filled f shell, and may change this gap markedly.", "Coordinates of k are in the reciprocal axes of the conventional cell.", "The remaining notes are on the crystal's structure and ground state.", "A partly filled 5f shell has several states in r²SCAN, and a calculation can end in one that is up to 0.1 eV per atom above the lowest, with another gap and another ranking of the magnetic orders.", "The ground state's moments on neptunium are the spins alone, without the orbital moments that spin–orbit coupling brings. The real moments on neptunium, and their order, may be quite different, or they may vanish.", "r²SCAN puts the filled 5f levels of neptunium too high and the empty ones too low, so the real gap may be much wider than r²SCAN's.", "The ground state's two gaps alone don't show whether spin–orbit coupling has inverted the bands.", "r²SCAN can choose the wrong magnetic order, or give one to a crystal that really has none."], "values": {"band_gap_eV": 0.31, "gap_type": "indirect", "valence_top_at": "Γ", "conduction_bottom_at": "zone-boundary point k = (0.5, 0.5, 0)", "least_direct_gap_eV": 0.46, "least_direct_gap_at": "zone-boundary point k = (0.5, 0.5, −0.5)", "band_gap_with_spin_orbit_eV": null}, "structure": {"cell": {"a": 12.157, "b": 6.987, "c": 7.124, "beta": 125.73}, "sites": [["Ba", "4i", 0.2524, 0, 0.7556], ["Mn", "2a", 0, 0, 0], ["Np", "2d", 0, 0.5, 0.5], ["S", "4i", 0.2448, 0, 0.3021], ["S", "8j", 0.0301, 0.2453, 0.7838]], "relaxed_in": "r²SCAN", "starting_structure": "a calculated one from the Alexandria database"}, "ground_state": {"method": "r²SCAN", "program": "dft", "energy_above_hull_meV_per_atom": 41, "band_gap_eV": 0.13, "band_gap_with_spin_orbit_eV": 0.23, "magnetic_order": "ferromagnetic"}, "notes_on_the_results": {"notes": ["Both edges belong to the majority spin."]}, "run_times": {"this_property": ["HSE06 single point with band energies, 2 runs (10 atoms, 3×3×3 k-mesh, spin-polarised): 3.5 min (bands at 5 k-points) and 3.9 min (bands at 7 k-points) on 16 vCPUs (Intel Xeon).", "PBEsol+U single point, 4 runs (10 atoms, 16 k-points, spin-polarised): 14 to 23 s each on 4 vCPUs (Intel Xeon), summing to 76 s.", "PBEsol+U search for the lowest filling of the orbitals (10 atoms, 16 k-points, spin-polarised, light settings): 3.6 min on 4 vCPUs (Intel Xeon).", "HSE06 single point with band energies, with its SCF unconverged, 2 runs (10 atoms, 3×3×3 k-mesh, bands at 5 k-points, spin-polarised): 48 s to 1.8 min each on 16 vCPUs (Intel Xeon).", "Together these used 3.0 vCPU-hours."]}}